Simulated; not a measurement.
{"formula": "La17Al4V9N33", "space_group": "F-43m", "property": "relaxed structure and formation energy", "method": {"name": "r²SCAN", "program": "dft", "known_error": "On magnetic metals in our tests, it missed measured formation enthalpies by 0.08 eV per atom and volumes by 2% on average. Its competing phases and elements may have used any of our builds. Put on one zero, their energies agreed within 0.13 meV per atom in nine of ten, but about one magnetic run in fifty ended in another state."}, "notes": ["A learned potential took the relaxation's first steps, and DFT finished it. No distortion of lower symmetry was looked for, except any that an order of spins or orbitals brings, so the crystal may be unstable against one.", "The hull is built from a list of measured and predicted phases of these elements, in the same method. Most of those were relaxed by a learned potential and then loosely by DFT, which in a few left the potential's cell as it was.", "In our tests the cohesive energies of 22 transition metals missed by 0.4 eV per atom on average, and a compound carries its elements' errors in proportion.", "The states at the Fermi level are averaged over about 0.1 eV.", "A label such as La1 counts that element's sites, in the structure's order.", "The formation energy is relative to double hcp La, fcc Al, bcc V and N₂ molecules.", "Our list of phases has no other structure of this formula, so none was compared.", "r²SCAN can give a metal moments that are too large, or that the real one lacks, and can choose the wrong order."], "structure": {"cell": {"a": 15.656}, "sites": [["La", "4a", 0, 0, 0], ["La", "16e", 0.8406, 0.8406, 0.8406], ["La", "24f", 0.2412, 0, 0], ["La", "24g", 0.045, 0.25, 0.25], ["Al", "16e", 0.4294, 0.4294, 0.4294], ["V", "4c", 0.25, 0.25, 0.25], ["V", "16e", 0.1148, 0.1148, 0.1148], ["V", "16e", 0.6153, 0.6153, 0.6153], ["N", "4b", 0.5, 0.5, 0.5], ["N", "16e", 0.1814, 0.1814, 0.1814], ["N", "16e", 0.6791, 0.6791, 0.6791], ["N", "48h", 0.1385, 0.1385, 0.5014], ["N", "48h", 0.1383, 0.1383, 0.0034]], "relaxed_in": "r²SCAN", "before_relaxation": {"source": "a guess, made by putting other elements into another crystal's structure, and relaxing or resizing it with learned potentials", "space_group": "F-43m", "cell": {"a": 15.684}, "sites": [["La", "4a", 0, 0, 0], ["La", "16e", 0.8403, 0.8403, 0.8403], ["La", "24f", 0.2398, 0, 0], ["La", "24g", 0.0453, 0.25, 0.25], ["Al", "16e", 0.4299, 0.4299, 0.4299], ["V", "4c", 0.25, 0.25, 0.25], ["V", "16e", 0.1146, 0.1146, 0.1146], ["V", "16e", 0.6149, 0.6149, 0.6149], ["N", "4b", 0.5, 0.5, 0.5], ["N", "16e", 0.1821, 0.1821, 0.1821], ["N", "16e", 0.6791, 0.6791, 0.6791], ["N", "48h", 0.1382, 0.1382, 0.5011], ["N", "48h", 0.1387, 0.1387, 0.0034]]}}, "values": {"formation_energy_eV_per_atom": -1.531, "energy_above_hull_meV_per_atom": 9, "cohesive_energy_eV_per_atom": 6.0, "band_gap_eV": 0.0, "states_at_fermi_level_per_eV_per_atom": 0.31, "unenhanced_sommerfeld_coefficient_mJ_per_K2_per_mol_of_atoms": 0.72, "density_g_per_cm3": 5.87, "volume_Å3_per_atom": 15.23, "magnetic_order": "antiferromagnetic", "kind_of_order_is_decided_in_this_method": true, "net_moment_μB_per_formula_unit": 0.0, "dimensions_of_bonding": 3, "is_polar": false, "nearest_neighbours_Å": {"V–N": 1.73, "Al–N": 1.88, "La–N": 2.56}, "neighbours": {"La1": "12 N at 3.06 Å, 4 V at 3.11 Å and 6 La at 3.78 Å [LaN₁₂ cuboctahedron]", "La2": "6 N (3 at 2.57 and 3 at 2.59 Å), 3 V at 3.66 Å and 9 La (3 at 3.75, 3 at 3.78 and 3 at 4.01 Å)", "La3": "8 N (4 at 2.70 and 4 at 2.87 Å), 4 V (2 at 3.22 and 2 at 3.40 Å), 2 Al at 3.34 Å and 7 La (2 at 3.75, 1 at 3.78 and 4 at 3.98 Å) [LaN₈ cube]", "La4": "6 N (2 at 2.56, 2 at 2.57 and 2 at 2.62 Å), 3 V (2 at 3.19 and 1 at 3.21 Å), 6 La (2 at 3.78 and 4 at 3.98 Å) and 2 Al at 3.99 Å [2 more V at 3.90 Å]", "Al": "4 N (3 at 1.88 and 1 at 1.91 Å), 3 V at 3.07 Å, 3 Al at 3.13 Å and 3 La at 3.34 Å [AlN₄ tetrahedron]", "V1": "4 N at 1.86 Å and 6 La at 3.21 Å [VN₄ tetrahedron]", "V2": "4 N (1 at 1.81 and 3 at 1.82 Å) and 7 La (1 at 3.11, 3 at 3.19 and 3 at 3.22 Å) [VN₄ tetrahedron]", "V3": "4 N (1 at 1.73 and 3 at 1.86 Å), 3 Al at 3.07 Å and 6 La (3 at 3.40 and 3 at 3.66 Å) [VN₄ tetrahedron]", "N1": "4 Al at 1.91 Å", "N2": "2 V at 1.81 and 1.86 Å (180° apart) and 3 La at 2.62 Å", "N3": "1 V at 1.73 Å and 3 La at 2.57 Å", "N4": "1 V at 1.86 Å, 1 Al at 1.88 Å (V–N–Al 111°) and 3 La (1 at 2.57 and 2 at 2.87 Å)", "N5": "1 V at 1.82 Å and 5 La (4 at 2.56 to 2.70 and 1 at 3.06 Å)"}, "shortest_distances_of_other_pairs_Å": {"V–V": 3.67}, "lowest_mixture_of_other_formulas": [{"formula": "La3V2N6", "space_group": "I4/mmm", "share_of_atoms": 0.524, "formation_energy_eV_per_atom": -1.533, "structure_is_from": "the Materials Project"}, {"formula": "La2VN3", "space_group": "C2/c", "share_of_atoms": 0.286, "formation_energy_eV_per_atom": -1.508, "structure_is_by_analogy": true}, {"formula": "AlN", "space_group": "P6_3mc", "share_of_atoms": 0.095, "formation_energy_eV_per_atom": -1.631, "structure_is_from": "the Materials Project"}, {"formula": "La2AlN3", "space_group": "C2/c", "share_of_atoms": 0.095, "formation_energy_eV_per_atom": -1.583, "structure_is_by_analogy": true}], "energy_above_that_mixture_meV_per_atom": 9}, "notes_on_the_results": {"notes": ["Through its 6 to 12 N, each La shares faces with 0 to 10 La and 0 to 4 V, edges with 0 to 6 La, 0 to 2 Al and 0 to 4 V, and corners with 3 to 12 La, 0 to 2 Al and 0 to 6 V. Through its 4 N, Al shares edges with 3 La, and corners with 3 La, 3 Al (Al–N–Al 109°) and 3 V. Through its 4 N, V1 shares edges with 6 La, and corners with 4 V (V–N–V 180°). Through its 4 N, V2 shares a face with 1 La, edges with 6 La, and corners with 3 La and 1 V (V–N–V 180°). Through its 4 N, V3 shares edges with 3 La, and corners with 6 La and 3 Al.", "The relaxed crystal is itself among the listed phases, one built by analogy with a form of La₁₇Al₄Si₉N₃₃.", "Its Fermi level lies about 0.7 eV above a gap of about 1.5 eV, with 18 electrons between them for every 126 atoms."]}, "run_times": {"relaxation_and_ground_state": ["The learned potential PET-OMat, first guess at the structure, which DFT may not use (63 atoms): 8 s on 4 vCPUs (AMD EPYC).", "r²SCAN single point, 26 runs: from 10 s (63 atoms, 16 k-points, spin-polarised) to 5.9 min (126 atoms, 32 k-points, spin-polarised, light settings) on 16 vCPUs, summing to 55 min.", "r²SCAN relaxation, 4 runs (spin-polarised): from 3.5 min (63 atoms, 98 k-points, 2 steps) to 13 min (126 atoms, 24 k-points, 7 steps) on 16 vCPUs (Intel Xeon), summing to 26 min.", "r²SCAN relaxation (126 atoms, 72 k-points, spin-polarised, 2 steps): 6.6 min on 32 vCPUs (Intel Xeon).", "r²SCAN single point with band energies (126 atoms, 64 k-points, bands at 33 k-points, spin-polarised): 20 min on 16 vCPUs (Intel Xeon).", "Together these used 30 vCPU-hours."]}}